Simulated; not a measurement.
{"fragment": "cyclo[C(CH2CH3)(SiH2)CHCHCHCH]", "formula": "SiC7H11", "face": "δ-Ni₂Si(100)", "about": "Part of a network of reactions for the thermal atomic layer deposition of Ni2Si on itself. The slab was cut from the crystal at rev-vdW-DF2's lattice (a = 5.016, b = 3.715, c = 7.040 Å), and is 6.9 Å thick, with its lowest 44% of atoms held and Ni outermost. In rev-vdW-DF2 it had the lowest surface energy, by only 1 to 3%, of 57 endings of 9 low-index faces that aren't polar, each in its smallest cell, at chemical potentials midway between those of the film's equilibria with its two neighbouring solids. In rev-vdW-DF2's tests of this slab with Cl, CO and an adatom, a finer k-mesh than the energies' moved an energy of adsorption by up to 0.007 eV (0.5%), a wider cell (where the site was the same) by 0.009 eV (0.7%), and more held layers by 0.07 eV (5.0%), where the percentages are of those energies' mean size. The film is taken to be this form of the crystal, though it may grow in another, or be amorphous.", "method": "Plane-wave PAW DFT. rev-vdW-DF2 made the structures and vibrations, from starts that learned potentials proposed, and r²SCAN+rVV10, optB88-vdW and RPBE are single points on those structures. optB88-vdW is close kin to rev-vdW-DF2, so their agreement shows little, and RPBE has no dispersion, so it binds large fragments too weakly. A star marks what is adsorbed. Each fragment is alone in its cell on a clean face, where a film that grows is crowded and rough. Energies are electronic, with no zero-point energy unless they say so. The slab is Ni48Si24, with its lowest 32 atoms held, in a cell of 1.05 nm² by 25 Å, with a dipole correction. Its k-mesh is 2×2 shifted for structures and 3×3 for energies, which are extrapolated from a Gaussian smearing of 0.2 eV. Each energy had a search for lower electronic states. rev-vdW-DF2's also tested for a magnet, and the other methods have spin only where it found one. Free molecules and solids were relaxed in rev-vdW-DF2 too, in cells and meshes of their own, and each method has one cutoff for them and the slab. Atoms count as bonded within 1.22 times the sum of their covalent radii plus 0.1 Å, and hollows of different stacking aren't told apart. Wavenumbers are with the slab held still, so by the reduced mass the stretch of a bond to one of its atoms is too low, by up to about half where that atom is much the lighter.", "search": "The learned potential PET-MAD relaxed 112 starts, which were made by docking it at random sites. It then tried 96 changes to the lowest. Another learned potential relaxed 144 more starts. DFT relaxed 5 of the proposed structures.", "known_errors": ["Against 9 binding energies of H, O and small molecules on Ru, Rh and Ir, derived from measurements, the mean absolute error was 0.33 eV (29% of the mean size) in rev-vdW-DF2, 0.49 (43%) in r²SCAN+rVV10, 0.33 (29%) in optB88-vdW and 0.29 (25%) in RPBE. In rev-vdW-DF2, all of them were too strong. RPBE's error is mostly that of NH₃ and two alkanes, which it binds too weakly or not at all. In rev-vdW-DF2, 7 differences between them of over 0.2 eV (0.61 on average) were 25% off, and 100% had the right sign. So rev-vdW-DF2 missed our pass mark (0.2 eV and 25%, with differences under 50% off and 85% right in sign). Trends between faces are barely tested. No measured case had a halogen, a precursor or a large ligand, or was on Mo or a compound.", "A random 75 early fragments were searched again, about three times as hard and from another seed. In rev-vdW-DF2 that found a state over 0.1 eV lower (3% of a mean formation energy) in 6 of them, by at most 0.8 eV. The larger ones among them had had about 50 to 65 starts on PET-MAD, where later ones have 112."], "first_starts_that_became_something_else_on_PET-MAD": {"[CH3][CH2][C]12[CH][CH][CH][CH]1[SiH2]2*": 15, "(EtCp)* + SiH2*": 7, "cyclo[C(CH2CH3)(SiH)CHCHCHCH]* + H*": 4, "cyclo[C(CH2CH3)CH(SiH2)CHCHCH]*": 3, "others": 3}, "formation_energy_eV": {"reaction": "7 CH4(g) + SiH4(g) → cyclo[C(CH2CH3)(SiH2)CHCHCHCH]* + 10.5 H2(g)", "rev-vdW-DF2": 4.22, "r²SCAN+rVV10": 4.79, "optB88-vdW": 4.5, "RPBE": 6.95, "range": "2.73 eV, 53% of their mean size (0.57 eV without RPBE)", "signs": "agree"}, "in_rev-vdW-DF2": {"bonded": "Si to 3 Ni and 2 Si; H to 1 Ni (×2); C to 1 Ni (×4)", "bonds_to_the_slab_Å": {"Si9–Ni(s)": [2.28, 2.28, 2.33], "Si9–Si(s)": [2.81, 2.81], "H10–Ni(s)": [1.65], "H11–Ni(s)": [1.65], "C12–Ni(s)": [2.08], "C14–Ni(s)": [2.1], "C16–Ni(s)": [2.1], "C18–Ni(s)": [2.08]}, "own_bonds_Å": {"C1–C5": 1.53, "C5–C8": 1.57, "C8–Si9": 1.94, "Si9–H10": 1.66, "Si9–H11": 1.66, "C8–C12": 1.53, "C12–C14": 1.43, "C14–C16": 1.5, "C8–C18": 1.53, "C16–C18": 1.43}, "bader_charge_e": -0.17, "bader_charges_e": {"C1": 0.03, "C5": 0.05, "C8": -0.57, "Si9": 1.76, "C12": -0.13, "C14": -0.13, "C16": -0.13, "C18": -0.13}, "work_function_eV": {"clean": 4.95, "with_it": 4.07}, "d_band_centre_of_the_bonded_atoms_when_clean_eV": -1.57, "largest_move_of_a_slab_atom_Å": 0.53, "wavenumbers_cm-1": "71 99 140 150 178 202 224 277 281 324 355 379 428 428 535 572 576 599 710 754 762 774 781 853 877 895 919 944 961 1010 1019 1026 1037 1068 1132 1147 1206 1262 1280 1288 1314 1327 1360 1427 1445 1453 1473 1474 2918 2952 2953 2973 2985 3013 3020 3045 3048", "poses_and_their_eV_above_it_on_the_structures_mesh": [["Si to 3 Ni and 2 Si; H to 1 Ni (×2); C to 1 Ni (×4)", 0.0], ["Si to 3 Ni and 2 Si; H to 1 Ni (×2); C to 1 Ni (×4)", 0.02], ["Si to 2 Ni and 1 Si; H to 1 Ni; C to 1 Ni (×4)", 0.06], ["Si to 3 Ni and 3 Si; H to 1 Ni (×2); C to 1 Ni (×4)", 0.13]], "structure_Å": "C1 0.00 0.00 4.45; H2 -1.08 0.15 4.34; H3 0.27 0.29 5.48; H4 0.20 -1.07 4.35; C5 0.80 0.83 3.45; H6 0.60 1.90 3.63; H7 1.88 0.68 3.63; C8 0.52 0.54 1.93; Si9 1.67 1.76 0.96; H10 1.40 3.27 1.60; H11 3.20 1.57 1.60; C12 -0.98 0.70 1.66; H13 -1.50 1.55 2.12; C14 -1.59 -0.59 1.60; H15 -2.55 -0.82 2.07; C16 -0.50 -1.62 1.60; H17 -0.68 -2.60 2.07; C18 0.76 -0.95 1.66; H19 1.64 -1.42 2.12; Ni(s) 1.65 1.73 -1.36; Si(s) -0.55 2.21 -0.71; Si(s) 2.24 -0.43 -0.71; Ni(s) 1.04 3.75 0.06; Ni(s) 3.70 1.24 0.06; Ni(s) -1.92 0.48 -0.18; Ni(s) 0.58 -1.90 -0.18"}, "run_times": ["a search for a fragment's poses with the learned potential PET-MAD (91 atoms): 824 s on 16 vCPUs (Intel Xeon).", "relaxations with a learned potential, and not DFT (91 atoms): 28 s on one shared H100.", "rev-vdW-DF2 relaxation of a slab, 6 runs (72 to 91 atoms): 23 to 231 s each on 16 vCPUs (AMD EPYC, Intel Xeon).", "rev-vdW-DF2 single point on a slab, with a search for lower electronic states, 3 runs (72 to 91 atoms): 17 to 218 s each on 16 vCPUs (AMD EPYC).", "r²SCAN+rVV10 single point on a slab, with a search for lower electronic states, 2 runs (72 to 91 atoms): 100 to 153 s each on 16 vCPUs (AMD EPYC).", "optB88-vdW single point on a slab, with a search for lower electronic states, 2 runs (72 to 91 atoms): 37 to 131 s each on 16 vCPUs (AMD EPYC).", "RPBE single point on a slab, with a search for lower electronic states, 2 runs (72 to 91 atoms): 30 to 85 s each on 16 vCPUs (AMD EPYC, Intel Xeon).", "rev-vdW-DF2 force constants of an adsorbate by finite differences in the DFT code, 4 runs (91 atoms): 296 to 756 s each on 16 vCPUs (AMD EPYC, Intel Xeon)."]}